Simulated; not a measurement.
{"formula": "RbCeTe2", "space_group": "R-3m", "property": "magnetic ground state among collinear orders", "method": {"name": "r²SCAN+rVV10", "program": "dft", "known_error": "On compounds of Ce, Yb and the actinides in our tests, it told rightly whether a magnet has a net moment or is an antiferromagnet in 29 of 41, and gave moments to 30 of 43 that have no magnetic order."}, "notes": ["The moments are spins alone, and a site's is that within a sphere whose radius is about 0.4 of its atom's shortest bond.", "The values with spin–orbit coupling rest on a further run, with no atom moved and the spins started along c. All the others leave it out. A small change in Ce's spin doesn't show that the coupling matters little.", "r²SCAN leaves the 4f electron of trivalent Ce at the Fermi level, which can make an insulator a metal. A partly filled 4f shell has several states in r²SCAN, and a calculation can end in one that is up to 0.1 eV per atom above the lowest.", "The nearest spins form triangles, whose three spins can't all be opposed. So a non-collinear order, which this search leaves out, may be lower.", "The moment on Ce is the spin alone, without the orbital moment, which opposes the spin and is usually larger."], "caution": "Some of these results are doubtful; see the notes after them.", "structure": {"cell": {"a": 4.672, "c": 25.226}, "sites": [["Rb", "3a", 0, 0, 0], ["Ce", "3b", 0, 0, 0.5], ["Te", "6c", 0, 0, 0.236]], "relaxed_in": "r²SCAN+rVV10", "starting_structure": "a measured one from the Crystallography Open Database"}, "values": {"magnetic_order": "antiferromagnetic", "kind_of_order_is_decided_in_this_method": true, "net_moment_μB_per_formula_unit": 0.0, "site_moments_μB": {"Ce": [1.04, -1.04]}, "with_spin_orbit": {"sizes_of_spin_moments_μB": {"Ce": 1.03}}, "without_it_on_the_same_k_points": {"sizes_of_spin_moments_μB": {"Ce": 1.05}}, "list_of_orders_from_another_structure_or_filling": [{"order": "the ground state's order (spins opposed in 2/3 of the Ce–Ce pairs at 4.65 Å and 1/3 at 8.86 Å)", "energy_meV_per_magnetic_atom": -284}, {"order": "spins opposed in 2/3 of the Ce–Ce pairs at 4.65 Å and 2/3 at 8.86 Å", "energy_meV_per_magnetic_atom": -284}, {"order": "parallel spins", "energy_meV_per_magnetic_atom": 0}, {"order": "spins opposed in none of the Ce–Ce pairs at 4.65 Å and all at 8.86 Å", "energy_meV_per_magnetic_atom": 0.0}]}, "ground_state": {"method": "r²SCAN+rVV10", "program": "dft", "energy_above_hull_meV_per_atom": 0}, "notes_on_the_results": {"notes": ["By their coarse meshes of k-points, the list's energies can be several meV off.", "Spins are opposed in 2/3 of the Ce–Ce pairs at 4.67 Å. The spins form alternating (101) layers, 4.0 Å apart.", "This is the lowest state found from nine collinear starts. The list's distances and energies, per Ce, are from rougher runs with fewer k-points, on the structure to which parallel spins first relaxed. With the two compared states relaxed and with the full k-points, this state lies 1.2 meV per Ce below parallel spins. The list leaves out the state without moments, which lies at +395. In the list, the states at 0 and 0.0 are metals.", "Parallel spins gain 285 meV per Ce on leaving the crystal's symmetry, under which the electrons share a degenerate level's orbitals equally. That comes from filling some of those orbitals rather than others, together with the distortion, and mostly from the filling if the atoms hardly move. The comparison of the orders allows for it.", "Spin–orbit coupling, which the search of orders leaves out, splits an f shell's levels by itself, so the real crystal may gain nothing by distorting.", "The list is from before parallel spins gained 285 meV per Ce, so its differences hold much of that gain, and aren't couplings of the spins.", "Beside the open 4f shell of trivalent Ce, the gap in r²SCAN+rVV10 usually opens at the 4f levels, and one of this size was typically a third of HSE06's in our tests."]}}